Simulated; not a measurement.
{"series": "Core levels after adsorption of AcOH on monoclinic HfO₂(001)", "what_changes": "how the surface is ended", "about": "These values are gathered from the members' own records, and the series may have further members that aren't given here. A pair of members is compared in the methods that have both. The methods disagree on it if two put it in opposite orders, each by more than any stated margin, and it's otherwise too close to tell if one is within that margin. Signs are counted likewise. A percentage is null where the mean size is within the margin. Agreement between methods doesn't show that they're right.", "quantities": [{"quantity": "O 1s binding energy from the clean face's vacuum level, in eV", "methods_and_checks": ["Plane-wave PAW DFT in VASP 6.6.1, as the difference of total energies with and without a core hole, corrected on a surface for the hole's periodic images. Each functional takes the same structure, which r²SCAN+rVV10 in our DFT code relaxed, mostly from a learned potential's proposal. Each element's binding energies are tied to one measured line, so the functionals' agreement on their size shows little, and it's their changes between members that test them. The runs have a frozen core, and on our test molecules r²SCAN's 2p shifts of Al, Si, P and S were on average 6 to 7% larger than all-electron PySCF's, by up to 0.6 eV, and some metals' were off by as large a share or more. A small shift whose initial- and final-state parts nearly cancel can be off by a larger one. A member with unlike atoms of an element gives the sort that its note names. Unless the quantity names an element, that atom can be of another element from one member to the next, as the one that binds comes first. Outside metals each face has its own zero, its vacuum level, so a change of binding energy between faces includes that of their potentials, and spectra wouldn't show it as it stands. Members can differ in their site and coverage, and their own records have the known errors."], "members": [{"member": "bare monoclinic HfO₂(001)", "note": "1s of O in AcOH, bonded to C, and to Hf of the surface; its sort is unchecked against measurements", "r²SCAN": 537.28, "HSE06": 537.24, "PBEsol": 537.35}, {"member": "fluorinated monoclinic HfO₂(001), with 7.6 bridging F per nm²", "note": "1s of O in AcOH, bonded to C, and to Hf of the surface; its sort is unchecked against measurements", "r²SCAN": 538.41, "HSE06": 538.43, "PBEsol": 538.41}, {"member": "aminated monoclinic HfO₂(001), with 3.8 bridging NH₂ and 3.8 bridging OH per nm²", "note": "1s of O in AcOH, bonded to C, and to 2 Hf of the surface; its sort is unchecked against measurements", "r²SCAN": 535.93, "HSE06": 535.93, "PBEsol": 536.03}, {"member": "hydroxylated monoclinic HfO₂(001), with 7.6 bridging OH per nm²", "note": "1s of O in AcOH, bonded to C, and to Hf of the surface; its sort is unchecked against measurements", "r²SCAN": 537.86, "HSE06": 537.87, "PBEsol": 537.86}], "agreement": {"margin": 0.1, "all methods": {"on_each_member's_sign": {"agree": 4, "disagree": 0}, "on_each_pair's_order": {"agree": 6, "disagree": 0}}, "HSE06 against r²SCAN": {"on_each_member's_sign": {"agree": 4, "disagree": 0}, "on_each_pair's_order": {"agree": 6, "disagree": 0}, "mean_difference": -0.0025, "mean_absolute_difference_as_percent_of_the_mean_size": 0.0, "mean_absolute_difference_in_changes_between_members_as_percent_of_their_mean_size": 2.4}, "PBEsol against r²SCAN": {"on_each_member's_sign": {"agree": 4, "disagree": 0}, "on_each_pair's_order": {"agree": 6, "disagree": 0}, "mean_difference": 0.0425, "mean_absolute_difference_as_percent_of_the_mean_size": 0.0, "mean_absolute_difference_in_changes_between_members_as_percent_of_their_mean_size": 4.6}}}, {"quantity": "shift from free AcOH's O bonded to C, in eV", "methods_and_checks": ["Plane-wave PAW DFT in VASP 6.6.1, as the difference of total energies with and without a core hole, corrected on a surface for the hole's periodic images. Each functional takes the same structure, which r²SCAN+rVV10 in our DFT code relaxed, mostly from a learned potential's proposal. Each element's binding energies are tied to one measured line, so the functionals' agreement on their size shows little, and it's their changes between members that test them. The runs have a frozen core, and on our test molecules r²SCAN's 2p shifts of Al, Si, P and S were on average 6 to 7% larger than all-electron PySCF's, by up to 0.6 eV, and some metals' were off by as large a share or more. A small shift whose initial- and final-state parts nearly cancel can be off by a larger one. A member with unlike atoms of an element gives the sort that its note names. Unless the quantity names an element, that atom can be of another element from one member to the next, as the one that binds comes first. Outside metals each face has its own zero, its vacuum level, so a change of binding energy between faces includes that of their potentials, and spectra wouldn't show it as it stands. Members can differ in their site and coverage, and their own records have the known errors."], "members": [{"member": "bare monoclinic HfO₂(001)", "note": "1s of O in AcOH, bonded to C, and to Hf of the surface; counted from free AcOH's O bonded to C; its sort is unchecked against measurements", "HSE06": -0.95}, {"member": "fluorinated monoclinic HfO₂(001), with 7.6 bridging F per nm²", "note": "1s of O in AcOH, bonded to C, and to Hf of the surface; counted from free AcOH's O bonded to C; its sort is unchecked against measurements", "r²SCAN": 0.22, "HSE06": 0.24, "PBEsol": 0.15}, {"member": "aminated monoclinic HfO₂(001), with 3.8 bridging NH₂ and 3.8 bridging OH per nm²", "note": "1s of O in AcOH, bonded to C, and to 2 Hf of the surface; counted from free AcOH's O bonded to C; its sort is unchecked against measurements", "PBEsol": -2.23}, {"member": "hydroxylated monoclinic HfO₂(001), with 7.6 bridging OH per nm²", "note": "1s of O in AcOH, bonded to C, and to Hf of the surface; counted from free AcOH's O bonded to C; its sort is unchecked against measurements", "r²SCAN": -0.33, "HSE06": -0.32, "PBEsol": -0.4}]}, {"quantity": "C 1s binding energy from the clean face's vacuum level, in eV", "methods_and_checks": ["Plane-wave PAW DFT in VASP 6.6.1, as the difference of total energies with and without a core hole, corrected on a surface for the hole's periodic images. Each functional takes the same structure, which r²SCAN+rVV10 in our DFT code relaxed, mostly from a learned potential's proposal. Each element's binding energies are tied to one measured line, so the functionals' agreement on their size shows little, and it's their changes between members that test them. The runs have a frozen core, and on our test molecules r²SCAN's 2p shifts of Al, Si, P and S were on average 6 to 7% larger than all-electron PySCF's, by up to 0.6 eV, and some metals' were off by as large a share or more. A small shift whose initial- and final-state parts nearly cancel can be off by a larger one. A member with unlike atoms of an element gives the sort that its note names. Unless the quantity names an element, that atom can be of another element from one member to the next, as the one that binds comes first. Outside metals each face has its own zero, its vacuum level, so a change of binding energy between faces includes that of their potentials, and spectra wouldn't show it as it stands. Members can differ in their site and coverage, and their own records have the known errors."], "members": [{"member": "bare monoclinic HfO₂(001)", "note": "1s of C in AcOH, bonded to 2 O and C, and to O of the surface; its sort is unchecked against measurements", "r²SCAN": 295.17, "HSE06": 295.35, "PBEsol": 295.09}, {"member": "fluorinated monoclinic HfO₂(001), with 7.6 bridging F per nm²", "note": "1s of C in AcOH, bonded to 2 O and C; its own record has a doubt; its sort is unchecked against measurements. Its energy was slow to settle, probably as electrons drifted into a level that the hole pulls down, so every functional's value may include some or all of that transfer.", "HSE06": 295.6, "PBEsol": 295.07}, {"member": "aminated monoclinic HfO₂(001), with 3.8 bridging NH₂ and 3.8 bridging OH per nm²", "note": "1s of C in AcOH, bonded to 2 O and C, and to N of the surface; its sort is unchecked against measurements", "r²SCAN": 293.59, "HSE06": 293.72, "PBEsol": 293.52}, {"member": "hydroxylated monoclinic HfO₂(001), with 7.6 bridging OH per nm²", "note": "1s of C in AcOH, bonded to 2 O and C; its own record has a doubt; its sort is unchecked against measurements. Its energy was slow to settle, probably as electrons drifted into a level that the hole pulls down, so every functional's value may include some or all of that transfer. Its values, but for PBEsol's, are from a second start, which stops sooner, with less transfer of electrons, and where a transfer is real the first may be the better.", "HSE06": 294.95, "PBEsol": 294.38}]}, {"quantity": "shift from free AcOH's C bonded to 2 O and C, in eV", "methods_and_checks": ["Plane-wave PAW DFT in VASP 6.6.1, as the difference of total energies with and without a core hole, corrected on a surface for the hole's periodic images. Each functional takes the same structure, which r²SCAN+rVV10 in our DFT code relaxed, mostly from a learned potential's proposal. Each element's binding energies are tied to one measured line, so the functionals' agreement on their size shows little, and it's their changes between members that test them. The runs have a frozen core, and on our test molecules r²SCAN's 2p shifts of Al, Si, P and S were on average 6 to 7% larger than all-electron PySCF's, by up to 0.6 eV, and some metals' were off by as large a share or more. A small shift whose initial- and final-state parts nearly cancel can be off by a larger one. A member with unlike atoms of an element gives the sort that its note names. Unless the quantity names an element, that atom can be of another element from one member to the next, as the one that binds comes first. Outside metals each face has its own zero, its vacuum level, so a change of binding energy between faces includes that of their potentials, and spectra wouldn't show it as it stands. Members can differ in their site and coverage, and their own records have the known errors."], "members": [{"member": "bare monoclinic HfO₂(001)", "note": "1s of C in AcOH, bonded to 2 O and C, and to O of the surface; counted from free AcOH's C bonded to 2 O and C; its sort is unchecked against measurements", "r²SCAN": -0.09, "HSE06": -0.13, "PBEsol": -0.08}, {"member": "fluorinated monoclinic HfO₂(001), with 7.6 bridging F per nm²", "note": "1s of C in AcOH, bonded to 2 O and C; counted from free AcOH's C bonded to 2 O and C; its own record has a doubt; its sort is unchecked against measurements. Its energy was slow to settle, probably as electrons drifted into a level that the hole pulls down, so every functional's value may include some or all of that transfer.", "HSE06": 0.13, "PBEsol": -0.1}, {"member": "aminated monoclinic HfO₂(001), with 3.8 bridging NH₂ and 3.8 bridging OH per nm²", "note": "1s of C in AcOH, bonded to 2 O and C, and to N of the surface; counted from free AcOH's C bonded to 2 O and C; its sort is unchecked against measurements", "r²SCAN": -1.66, "HSE06": -1.75, "PBEsol": -1.64}, {"member": "hydroxylated monoclinic HfO₂(001), with 7.6 bridging OH per nm²", "note": "1s of C in AcOH, bonded to 2 O and C; counted from free AcOH's C bonded to 2 O and C; its own record has a doubt; its sort is unchecked against measurements. Its energy was slow to settle, probably as electrons drifted into a level that the hole pulls down, so every functional's value may include some or all of that transfer. Its values, but for PBEsol's, are from a second start, which stops sooner, with less transfer of electrons, and where a transfer is real the first may be the better.", "HSE06": -0.52, "PBEsol": -0.78}]}, {"quantity": "shift from free AcOH's O bonded to H and C, in eV", "methods_and_checks": ["Plane-wave PAW DFT in VASP 6.6.1, as the difference of total energies with and without a core hole, corrected on a surface for the hole's periodic images. Each functional takes the same structure, which r²SCAN+rVV10 in our DFT code relaxed, mostly from a learned potential's proposal. Each element's binding energies are tied to one measured line, so the functionals' agreement on their size shows little, and it's their changes between members that test them. The runs have a frozen core, and on our test molecules r²SCAN's 2p shifts of Al, Si, P and S were on average 6 to 7% larger than all-electron PySCF's, by up to 0.6 eV, and some metals' were off by as large a share or more. A small shift whose initial- and final-state parts nearly cancel can be off by a larger one. A member with unlike atoms of an element gives the sort that its note names. Unless the quantity names an element, that atom can be of another element from one member to the next, as the one that binds comes first. Outside metals each face has its own zero, its vacuum level, so a change of binding energy between faces includes that of their potentials, and spectra wouldn't show it as it stands. Members can differ in their site and coverage, and their own records have the known errors."], "members": [{"member": "bare monoclinic HfO₂(001)", "note": "1s of O in AcOH, bonded to H and C, and to Hf of the surface; counted from free AcOH's O bonded to H and C; its sort is unchecked against measurements", "r²SCAN": -1.43, "HSE06": -1.42, "PBEsol": -1.43}, {"member": "fluorinated monoclinic HfO₂(001), with 7.6 bridging F per nm²", "note": "1s of O in AcOH, bonded to H and C; counted from free AcOH's O bonded to H and C; its sort is unchecked against measurements", "r²SCAN": -0.86, "HSE06": -0.84, "PBEsol": -0.92}, {"member": "aminated monoclinic HfO₂(001), with 3.8 bridging NH₂ and 3.8 bridging OH per nm²", "note": "1s of O in AcOH, bonded to H and C; counted from free AcOH's O bonded to H and C; its sort is unchecked against measurements", "r²SCAN": -2.82, "HSE06": -2.82, "PBEsol": -2.87}, {"member": "hydroxylated monoclinic HfO₂(001), with 7.6 bridging OH per nm²", "note": "1s of O in AcOH, bonded to H and C; counted from free AcOH's O bonded to H and C; its sort is unchecked against measurements", "r²SCAN": -1.19, "HSE06": -1.15, "PBEsol": -1.26}], "agreement": {"margin": 0.1, "all methods": {"on_each_member's_sign": {"agree": 4, "disagree": 0}, "on_each_pair's_order": {"agree": 6, "disagree": 0}}, "HSE06 against r²SCAN": {"on_each_member's_sign": {"agree": 4, "disagree": 0}, "on_each_pair's_order": {"agree": 6, "disagree": 0}, "mean_difference": 0.0175, "mean_absolute_difference_as_percent_of_the_mean_size": 1.1, "mean_absolute_difference_in_changes_between_members_as_percent_of_their_mean_size": 2.1}, "PBEsol against r²SCAN": {"on_each_member's_sign": {"agree": 4, "disagree": 0}, "on_each_pair's_order": {"agree": 6, "disagree": 0}, "mean_difference": -0.045, "mean_absolute_difference_as_percent_of_the_mean_size": 2.9, "mean_absolute_difference_in_changes_between_members_as_percent_of_their_mean_size": 3.6}}}, {"quantity": "shift from free AcOH's C bonded to 3 H and C, in eV", "methods_and_checks": ["Plane-wave PAW DFT in VASP 6.6.1, as the difference of total energies with and without a core hole, corrected on a surface for the hole's periodic images. Each functional takes the same structure, which r²SCAN+rVV10 in our DFT code relaxed, mostly from a learned potential's proposal. Each element's binding energies are tied to one measured line, so the functionals' agreement on their size shows little, and it's their changes between members that test them. The runs have a frozen core, and on our test molecules r²SCAN's 2p shifts of Al, Si, P and S were on average 6 to 7% larger than all-electron PySCF's, by up to 0.6 eV, and some metals' were off by as large a share or more. A small shift whose initial- and final-state parts nearly cancel can be off by a larger one. A member with unlike atoms of an element gives the sort that its note names. Unless the quantity names an element, that atom can be of another element from one member to the next, as the one that binds comes first. Outside metals each face has its own zero, its vacuum level, so a change of binding energy between faces includes that of their potentials, and spectra wouldn't show it as it stands. Members can differ in their site and coverage, and their own records have the known errors."], "members": [{"member": "bare monoclinic HfO₂(001)", "note": "1s of C in AcOH, bonded to 3 H and C; counted from free AcOH's C bonded to 3 H and C; its sort is unchecked against measurements", "r²SCAN": -1.11, "HSE06": -1.13, "PBEsol": -1.1}, {"member": "fluorinated monoclinic HfO₂(001), with 7.6 bridging F per nm²", "note": "1s of C in AcOH, bonded to 3 H and C; counted from free AcOH's C bonded to 3 H and C; its sort is unchecked against measurements", "r²SCAN": -0.03, "PBEsol": -0.1}, {"member": "aminated monoclinic HfO₂(001), with 3.8 bridging NH₂ and 3.8 bridging OH per nm²", "note": "1s of C in AcOH, bonded to 3 H and C; counted from free AcOH's C bonded to 3 H and C; its sort is unchecked against measurements", "r²SCAN": -1.86, "HSE06": -1.86, "PBEsol": -1.89}, {"member": "hydroxylated monoclinic HfO₂(001), with 7.6 bridging OH per nm²", "note": "1s of C in AcOH, bonded to 3 H and C; counted from free AcOH's C bonded to 3 H and C; its sort is unchecked against measurements", "r²SCAN": -0.4, "HSE06": -0.36, "PBEsol": -0.48}]}, {"quantity": "shift from the substrate's own line, of a surface atom that the species has changed, in eV", "methods_and_checks": ["Plane-wave PAW DFT in VASP 6.6.1, as the difference of total energies with and without a core hole, corrected on a surface for the hole's periodic images. Each functional takes the same structure, which r²SCAN+rVV10 in our DFT code relaxed, mostly from a learned potential's proposal. Each element's binding energies are tied to one measured line, so the functionals' agreement on their size shows little, and it's their changes between members that test them. The runs have a frozen core, and on our test molecules r²SCAN's 2p shifts of Al, Si, P and S were on average 6 to 7% larger than all-electron PySCF's, by up to 0.6 eV, and some metals' were off by as large a share or more. A small shift whose initial- and final-state parts nearly cancel can be off by a larger one. A member with unlike atoms of an element gives the sort that its note names. Unless the quantity names an element, that atom can be of another element from one member to the next, as the one that binds comes first. Outside metals each face has its own zero, its vacuum level, so a change of binding energy between faces includes that of their potentials, and spectra wouldn't show it as it stands. Members can differ in their site and coverage, and their own records have the known errors."], "members": [{"member": "bare monoclinic HfO₂(001)", "note": "4f7/2 of surface Hf bonded to 4 O, and to O of the species; its sort is unchecked against measurements", "r²SCAN": -0.18, "HSE06": -0.17, "PBEsol": -0.14}, {"member": "fluorinated monoclinic HfO₂(001), with 7.6 bridging F per nm²", "note": "4f7/2 of surface Hf bonded to 4 O and 2 F, and to O of the species; its sort is unchecked against measurements", "r²SCAN": 0.29, "HSE06": 0.31, "PBEsol": 0.28}, {"member": "aminated monoclinic HfO₂(001), with 3.8 bridging NH₂ and 3.8 bridging OH per nm²", "note": "4f7/2 of surface Hf bonded to 5 O and N, and to O of the species; its sort is unchecked against measurements", "r²SCAN": -0.08, "HSE06": -0.08, "PBEsol": -0.08}, {"member": "hydroxylated monoclinic HfO₂(001), with 7.6 bridging OH per nm²", "note": "4f7/2 of surface Hf bonded to 6 O, and to O of the species; its sort is unchecked against measurements", "r²SCAN": 0.07, "HSE06": 0.07, "PBEsol": 0.07}], "agreement": {"margin": 0.1, "all methods": {"on_each_member's_sign": {"agree": 2, "disagree": 0, "too_close_to_tell": 2}, "on_each_pair's_order": {"agree": 5, "disagree": 0, "too_close_to_tell": 1}}, "HSE06 against r²SCAN": {"on_each_member's_sign": {"agree": 2, "disagree": 0, "too_close_to_tell": 2}, "on_each_pair's_order": {"agree": 5, "disagree": 0, "too_close_to_tell": 1}, "mean_difference": 0.0075, "mean_absolute_difference_as_percent_of_the_mean_size": 4.8, "mean_absolute_difference_in_changes_between_members_as_percent_of_their_mean_size": 4.5}, "PBEsol against r²SCAN": {"on_each_member's_sign": {"agree": 2, "disagree": 0, "too_close_to_tell": 2}, "on_each_pair's_order": {"agree": 5, "disagree": 0, "too_close_to_tell": 1}, "mean_difference": 0.0075, "mean_absolute_difference_as_percent_of_the_mean_size": 8.1, "mean_absolute_difference_in_changes_between_members_as_percent_of_their_mean_size": 9.6}}}]}